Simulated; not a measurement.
{"step": "CH3CH2CH2* → CH3CHCH2* + H*", "face": "TiN(100)", "about": "Part of a network of reactions for the thermal atomic layer deposition of TiN on itself. The slab was cut from the crystal at rev-vdW-DF2's lattice (a = 4.230 Å), and is 6.4 Å thick, with its lowest 50% of atoms held and N and Ti outermost. In rev-vdW-DF2 it had the lowest surface energy of 6 endings with the film's own formula, of 6 low-index faces that aren't polar, each in its smallest cell. In rev-vdW-DF2's tests of this slab with Cl, CO and an adatom, a finer k-mesh than the energies' moved an energy of adsorption by up to 0.03 eV (1.4%), a wider cell (where the site was the same) by 0.010 eV (0.5%), and more held layers by 0.12 eV (6.2%), where the percentages are of those energies' mean size. Its low work function can bring the program's warning of density in the vacuum, but 7.5 Å more vacuum moved the energies of NH₃, NH₂ and Br by under 0.001 eV (0.1% of their binding). Vibrations are taken on a rigid slab, so by the reduced mass the stretch of a bond to one of its N, other than H's, can be a quarter or more too low.", "method": "Plane-wave PAW DFT in our DFT code. rev-vdW-DF2 made the structures and vibrations, from starts that learned potentials proposed, and r²SCAN+rVV10, optB88-vdW and RPBE are single points on those structures. optB88-vdW is close kin to rev-vdW-DF2, so their agreement shows little, and RPBE has no dispersion, so it binds large fragments too weakly. A star marks what is adsorbed. Each fragment is alone in its cell on a clean face, where a film that grows is crowded and rough. Energies are electronic, with no zero-point energy unless they say so. The slab is Ti48N48, with its lowest 48 atoms held, in a cell of 1.07 nm² by 25 Å, with a dipole correction. Its k-mesh is 2×2 shifted for structures and 3×3 for energies, which are extrapolated from a Gaussian smearing of 0.2 eV. Each energy had a search for lower electronic states. rev-vdW-DF2's also tested for a magnet, and the other methods have spin only where it found one. Wavenumbers are with the slab held still, so by the reduced mass the stretch of a bond to one of its atoms is too low, by up to about half where that atom is much the lighter. Reactants and products are each at their lowest found, and apart, from runs that aren't among those timed here. Atoms count as bonded within 1.22 times the sum of their covalent radii plus 0.1 Å, and hollows of different stacking aren't told apart.", "search": "The learned potential PET-MAD began 18 scans and 40 guesses with the bonds half made, and refined the lowest, which it also tried at 24 other places. Another learned potential climbed from 32 copies of the lowest tops. DFT tried 2 of the lowest paths, and a lower one may exist. Moves between sites and conformers are taken to be faster than the step. One calculator jumped between all these structures, which is the likely cause of any warning on its trajectory's energy.", "known_errors": ["Against 15 barriers of small molecules on Ru, Rh, Ir and NiAl, derived from measurements (three are those of functionals that match molecular beams, one of them RPBE), the mean absolute error was 0.41 eV (46% of the mean size) in rev-vdW-DF2, 0.50 (55%) in r²SCAN+rVV10, 0.35 (39%) in optB88-vdW and 0.16 (18%) in RPBE. On average rev-vdW-DF2 put the 7 from the gas 0.56 eV (77%) too low, the 5 splittings on the surface 0.29 eV (31%) too low and the 3 recombinations 0.28 eV (22%) too high. In rev-vdW-DF2, 29 differences between them of over 0.2 eV (0.87 on average) were 58% off, and 86% had the right sign. So rev-vdW-DF2 missed our pass mark (0.2 eV and 25%, with differences under 50% off and 85% right in sign). RPBE met it. Trends between faces are barely tested. No measured case had a halogen, a precursor or a large ligand, or was on Mo or a silicide.", "A random 162 steps were searched again on PET-MAD alone, about three times as hard and from another seed. In rev-vdW-DF2 its top was over 0.1 eV lower (about 14% of a typical barrier) in 24, and that much higher in 11. Only 10 of the lower ones were converged saddles that lead to the products, and those were at most 0.5 eV lower.", "As a test of the program alone, VASP made r²SCAN+rVV10 single points on the same structures for 1099 steps of smaller fragments without spin. Its barriers differed from our DFT code's by a mean 0.004 eV (0.6% of their mean size), and by at most 0.03."], "outcome": "The top is a saddle that was converged on DFT's forces, with a negative curvature along its mode. DFT relaxations from its two sides gave the structures before and after it. Those could stop at 0.05 eV/Å, so either may be a shelf and no true minimum.", "top_above_the_reactants_eV": {"rev-vdW-DF2": 1.07, "r²SCAN+rVV10": 1.2, "optB88-vdW": 1.08, "RPBE": 1.17, "range": "0.13 eV, 12% of their mean size (0.13 eV without RPBE)"}, "reaction_energy_eV": {"rev-vdW-DF2": 0.72, "r²SCAN+rVV10": 0.78, "optB88-vdW": 0.68, "RPBE": 0.83, "range": "0.15 eV, 20% of their mean size (0.10 eV without RPBE)", "signs": "agree"}, "rates": {"about": "By transition-state theory, at kT/h over the highest in free energy of the top and the two sides, with no tunnelling, diffusion or count of equivalent paths. Where two fragments meet, a constant is per site, and is to be multiplied by both coverages. The adsorbate's atoms vibrate harmonically on a rigid slab, with imaginary modes and those under 50 cm⁻¹ raised to that, which understates the entropy of what is loosely bound.", "°C": [200, 300, 400], "forward": {"rev-vdW-DF2_zero_point_change_to_the_top_eV": -0.15, "rev-vdW-DF2_prefactor_over_the_top_at_300_°C_per_s": "8.0e+12", "log10_rate_constant_per_s": {"rev-vdW-DF2": [3.0, 4.8, 6.0], "r²SCAN+rVV10": [1.7, 3.7, 5.1], "optB88-vdW": [2.9, 4.7, 6.0], "RPBE": [1.9, 3.9, 5.3], "range": [1.3, 1.1, 0.9], "range_without_RPBE": [1.3, 1.1, 0.9]}}, "backward": {"rev-vdW-DF2_zero_point_change_to_the_top_eV": -0.02, "rev-vdW-DF2_prefactor_over_the_top_at_300_°C_per_s": "1.9e+12", "log10_rate_constant_per_s": {"rev-vdW-DF2": [8.7, 9.3, 9.8], "r²SCAN+rVV10": [8.0, 8.8, 9.3], "optB88-vdW": [8.3, 9.0, 9.5], "RPBE": [8.8, 9.4, 9.9], "range": [0.8, 0.6, 0.6], "range_without_RPBE": [0.7, 0.5, 0.5]}}}, "in_rev-vdW-DF2": {"apart": {"CH3CH2CH2*": "C to 1 Ti", "CH3CHCH2*": "no bond to the slab", "H*": "H to 1 Ti"}, "along_the_path": {"before": {"eV_against_the_top_on_the_structures_mesh": -1.05, "parting_C4–H5_Å": 1.12, "bonded": "C to 1 Ti"}, "top": {"eV_against_the_top_on_the_structures_mesh": 0.0, "parting_C4–H5_Å": 1.84, "bonded": "C to 1 Ti; H to 1 Ti"}, "after": {"eV_against_the_top_on_the_structures_mesh": -0.44, "parting_C4–H5_Å": 3.02, "bonded": "H to 1 Ti"}}, "at_the_top": {"bonds_to_the_slab_Å": {"C1–Ti(s)": [2.52], "H5–Ti(s)": [1.82]}, "own_bonds_Å": {"C1–C4": 1.38, "C4–C7": 1.5}, "bader_charge_e": -0.51, "bader_charges_e": {"C1": -0.22, "C4": 0.02, "C7": 0.04}, "work_function_eV": {"clean": 3.17, "with_it": 3.32}, "d_band_centre_of_the_bonded_atoms_when_clean_eV": 0.79, "largest_move_of_a_slab_atom_Å": 0.14, "wavenumbers_cm-1": "523i 61 80 120 152 191 255 379 417 611 674 723 900 918 929 1001 1146 1231 1336 1361 1409 1421 1436 1540 2917 2967 3014 3018 3071 3108", "structure_Å": "C1 0.00 0.00 2.47; H2 -0.93 -0.57 2.55; H3 -0.10 1.09 2.36; C4 1.17 -0.52 2.98; H5 2.23 -1.45 1.79; H6 1.15 -1.51 3.43; C7 2.31 0.37 3.39; H8 2.10 0.80 4.38; H9 2.42 1.21 2.69; H10 3.27 -0.17 3.44; Ti(s) -0.04 0.06 -0.04; Ti(s) 2.45 -1.61 -0.01"}}, "run_times": ["a search for a fragment's poses with the learned potential PET-MAD (106 atoms): 403 s on 16 vCPUs (Intel Xeon).", "a search for a step's saddles with the learned potential PET-MAD (106 atoms): 1,275 s on 16 vCPUs (AMD EPYC).", "rev-vdW-DF2 search for a saddle and its ends in our DFT code, with the learned potential PET-MAD choosing the steps (106 atoms): 641 s on 16 vCPUs (AMD EPYC).", "rev-vdW-DF2 relaxation of a slab in our DFT code (96 atoms): 72 s on 16 vCPUs (Intel Xeon).", "rev-vdW-DF2 single point on a slab in our DFT code, with a search for lower electronic states, 3 runs (96 to 106 atoms): 53 to 484 s each on 16 vCPUs (AMD EPYC, Intel Xeon).", "r²SCAN+rVV10 single point on a slab in our DFT code, with a search for lower electronic states, 2 runs (96 to 106 atoms): 141 to 149 s each on 16 vCPUs (AMD EPYC).", "optB88-vdW single point on a slab in our DFT code, with a search for lower electronic states, 2 runs (96 to 106 atoms): 53 to 160 s each on 16 vCPUs (AMD EPYC, Intel Xeon).", "RPBE single point on a slab in our DFT code, with a search for lower electronic states, 2 runs (96 to 106 atoms): 125 to 135 s each on 16 vCPUs (Intel Xeon).", "searches for saddles and their ends with a learned potential, and not DFT (106 atoms): 16 s on one shared H100.", "rev-vdW-DF2 force constants of an adsorbate by finite differences in our DFT code, 2 runs (106 atoms): 648 to 1,452 s each on 16 vCPUs (AMD EPYC, Intel Xeon)."]}